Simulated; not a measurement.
{"formula": "In2AsP", "space_group": "I-42d", "property": "Seebeck coefficient against doping and temperature", "of": {"carriers": "electrons"}, "method": {"name": "Boltzmann equation at a constant relaxation time, on r²SCAN's bands with spin–orbit coupling and without rVV10", "program": "The DFT code and BoltzTraP2 26.3.1", "known_error": "In our tests on 18 doped crystals with gaps under 1 eV in r²SCAN, it missed 76 measured coefficients by 24 μV/K in the median, and nine in ten by under 100."}, "notes": ["BoltzTraP2 interpolated the bands from 170 k-points that symmetry leaves distinct, and misses further points near the edges by about 2 meV.", "The undoped values hang on the gap, and the coefficient above all on the assumption that electrons and holes have the same relaxation time. At 300 and 600 K they hold only for a perfect crystal, since a real one's defects can outnumber so few carriers. At 300 K the coefficient can be tens of μV/K off, since the sums count no state over 18 kT from the Fermi level.", "Each mass is that of one parabolic band with as many electrons and the same conductivity or Seebeck coefficient. Those are of the electrons alone, and count the undoped crystal's own among them.", "The values without an axis are for grains of all orientations side by side.", "While one sign of carrier conducts, the coefficient depends on how the relaxation time changes with energy, and not on its length. The second set of values has scattering in proportion to the density of states, which in doped crystals missed measurements by more, nearly always falling short, and sometimes had the wrong sign.", "Doping only moves the Fermi level in the static crystal's bands, which is crude at 10²¹ per cm³. Phonon drag and polarons are left out, and whether the crystal can be so doped or so heated isn't calculated."], "caution": "Some of these results are doubtful; see the notes after them.", "structure": {"cell": {"a": 5.984, "c": 11.958}, "sites": [["In", "8d", 0.2606, 0.25, 0.125], ["As", "4a", 0, 0, 0], ["P", "4b", 0, 0, 0.5]], "relaxed_in": "r²SCAN+rVV10", "starting_structure": "a calculated one from the Alexandria database"}, "values": {"net_doping_per_cm3": [1e+18, 1e+19, 1e+20, 1e+21], "seebeck_coefficient_microvolt_per_K": {"300 K": [-128, -41, null, null], "600 K": [-211, -81, null, null], "900 K": [-246, -120, null, null]}, "seebeck_coefficient_with_scattering_by_density_of_states_microvolt_per_K": {"300 K": [-76, -8, null, null], "600 K": [-144, -23, null, null], "900 K": [-185, -45, null, null]}, "seebeck_coefficient_by_axis_microvolt_per_K": {"a": {"300 K": [-128, -41, null, null], "600 K": [-211, -81, null, null], "900 K": [-246, -120, null, null]}, "c": {"300 K": [-127, -41, null, null], "600 K": [-211, -81, null, null], "900 K": [-245, -120, null, null]}}, "conductivity_over_relaxation_time_1e18_per_ohm_m_s": {"300 K": [0.49, 3.3, null, null], "600 K": [0.43, 3.1, null, null], "900 K": [0.42, 2.9, null, null]}, "conductivity_over_relaxation_time_by_axis_1e18_per_ohm_m_s": {"a": {"300 K": [0.49, 3.2, null, null], "600 K": [0.42, 3.1, null, null], "900 K": [0.42, 2.9, null, null]}, "c": {"300 K": [0.49, 3.3, null, null], "600 K": [0.43, 3.1, null, null], "900 K": [0.43, 2.9, null, null]}}, "undoped_seebeck_coefficient_microvolt_per_K": {"300 K": -745, "600 K": -354, "900 K": -220}, "undoped_seebeck_coefficient_with_scattering_by_density_of_states_microvolt_per_K": {"300 K": -890, "600 K": -422, "900 K": -266}, "undoped_seebeck_coefficient_by_axis_microvolt_per_K": {"a": {"300 K": -745, "600 K": -354, "900 K": -221}, "c": {"300 K": -744, "600 K": -353, "900 K": -220}}, "undoped_conductivity_over_relaxation_time_1e18_per_ohm_m_s": {"300 K": 2.7e-05, "600 K": 0.016, "900 K": 0.17}, "undoped_conductivity_over_relaxation_time_by_axis_1e18_per_ohm_m_s": {"a": {"300 K": 2.7e-05, "600 K": 0.016, "900 K": 0.17}, "c": {"300 K": 2.7e-05, "600 K": 0.017, "900 K": 0.18}}, "undoped_carriers_of_each_sign_per_cm3": {"300 K": 45000000000000.0, "600 K": 3.3e+16, "900 K": 4.1e+17}, "fermi_level_above_the_conduction_band_bottom_eV": {"300 K": [0.06, 0.26, null, null], "600 K": [0.03, 0.25, null, null], "900 K": [-0.02, 0.22, null, null]}, "conductivity_mass_in_electron_masses": {"300 K": [0.058, 0.087, null, null], "600 K": [0.066, 0.091, null, null], "900 K": [0.077, 0.097, null, null]}, "seebeck_mass_in_electron_masses": {"300 K": [0.049, 0.063, null, null], "600 K": [0.053, 0.065, null, null], "900 K": [0.059, 0.07, null, null]}, "highest_power_factor_over_relaxation_time_1e10_W_per_m_K2_s": {"300 K": 0.79, "600 K": 2.2, "900 K": 4.5}, "doping_at_that_power_factor_per_cm3": {"300 K": 9e+17, "600 K": 3e+18, "900 K": 4e+19}, "seebeck_coefficient_at_that_power_factor_microvolt_per_K": {"300 K": -134, "600 K": -131, "900 K": -72}, "with_a_coefficient_of_at_least_100_microvolt_per_K": {"highest_power_factor_over_relaxation_time_1e10_W_per_m_K2_s": {"900 K": 4.2}, "doping_at_that_power_factor_per_cm3": {"900 K": 1e+19}, "seebeck_coefficient_at_that_power_factor_microvolt_per_K": {"900 K": -113}}, "gap_of_these_bands_eV": 0.55}, "ground_state": {"method": "r²SCAN+rVV10", "program": "dft", "energy_above_hull_meV_per_atom": 2, "magnetic_order": "none"}, "notes_on_the_results": {"notes": ["The undoped crystal's own electrons and holes change the coefficient by 10 μV/K or more up to 10¹⁸ per cm³ at 900 K, and the second set's often at heavier doping and lower temperature too. Those values hang on the gap, and on giving electrons and holes the same relaxation time. r²SCAN usually makes a gap too narrow. HSE06 gives these bands a gap of 0.88 eV.", "The bands have a gap of 0.55 eV, against a gap of 0.61 eV without spin–orbit coupling.", "Within 0.3 eV of their bottom, the conduction bands have minima at Γ (one valley).", "A null Seebeck coefficient at one doping is where the Fermi level would lie over 0.5 eV beyond the gap, which wasn't calculated.", "The highest power factor is sought among the dopings of 10¹⁷ to 10²¹ per cm³ that give the coefficient the carriers' own sign, and leave the Fermi level within 0.5 eV of the gap. At 900 K it is still rising at one of those limits. At 900 K its coefficient is under 100 μV/K in size, so the carriers' own conduction of heat would leave a poor thermoelectric.", "The remaining notes are on the crystal's structure and ground state.", "At its size, the gap in r²SCAN+rVV10 is typically 20 to 40% too narrow, by our tests, and can be under half the real one."]}, "run_times": {"this_property": ["r²SCAN single point, 2 runs (8 atoms): 8 s (75 k-points) and 11 s (200 k-points) on 4 vCPUs (AMD EPYC).", "r²SCAN single point with band energies, 2 runs (8 atoms, 147 k-points): 8 s (bands at 3 k-points) and 22 s (bands at 70 k-points) on 4 vCPUs (AMD EPYC).", "r²SCAN+SOC single point with band energies, 4 runs (8 atoms, 5×5×5 k-mesh): from 15 s (bands at 27 k-points) to 26 s (bands at 73 k-points) on 16 vCPUs (AMD EPYC), summing to 82 s.", "BoltzTraP2, band interpolation and Boltzmann transport (8 atoms, 12 bands, 170 irreducible k-points): 7 s on 4 vCPUs (AMD EPYC).", "BoltzTraP2, band interpolation and search for valleys (8 atoms, 12 bands, 170 irreducible k-points): 10 s on 4 vCPUs (AMD EPYC).", "Together these used 26 vCPU-minutes."]}}